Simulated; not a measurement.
{"film": "amorphous In–Ga oxide (In:Ga = 1:5)", "defect": "an oxygen vacancy", "method": "Plane-wave PAW DFT in VASP 6.6.1, with the potentials In_d, Ga_d_GW, Zn, O and H, at 450 eV, in a periodic amorphous cell of about 72 metal atoms, made self-consistent at the one k-point (¼, ¼, ¼). Each run begins with a rough one in PBEsol, which in a charged cell gives a BRMIX warning, as it starts from neutral atoms. Every run is a single point at a structure that r²SCAN relaxed in our DFT code, in a cell that a learned potential had quenched. A defect's structure is a minimum from a search about one site. It needn't be the lowest there, nor its charge the stable one. The cell has one defect for about 100 O, and a uniform background cancels any charge. Its O are matched to the perfect film's by the least movement, which also names any vacant site, and a distance from the defect is from the nearest of that site and its H. r²SCAN and LAK are meta-GGAs, and HSE06 is a screened hybrid. A shift is a core electron's binding energy, as XPS sees it, less its element's mean in the perfect cell. An initial-state shift has no hole, and is that of the depth of r²SCAN's 1s level, for the metals too. A shift with the hole comes from the cost in total energy of taking an electron from one atom's O 1s, In 3d, Ga 2p or Zn 2p shell and out of the cell, while the valence electrons relax, without spin, and the atoms and the other core electrons are held. That cost less the 1s level's depth is set against its mean over eight O, or two atoms of that metal, drawn at random from the perfect cell, and the difference is added to the initial-state shift. A defect's cell is aligned with the perfect one on the levels of the half of the atoms that lie furthest from the defect. The atoms described are any hydroxyl's O, the nearest metal to any H on metal and, where electrons are trapped, the nearby metal or pair of metals whose spheres gain most s electrons in r²SCAN. Beside an H, those must also match the metals that hold the electrons in our DFT code. If that leaves no O or no metal, the most changed one is added, which is that within 4 Å whose 1s level the defect moves most, up or down. In, Ga and Zn count as bonded to O within 2.65, 2.35 and 2.5 Å, and to H within 2.45, 2.2 and 2.25, and H to O within 1.3.", "film's_making": "The film is modelled by 8 cubic, periodic and stoichiometric cells of 180 atoms, with no surface and no hydrogen of their own. A learned potential cooled each from a melt, at 10 K/ps from 1,900 to 700 K, at no pressure. r²SCAN relaxed the cells to zero pressure, though a cube keeps a shear stress of about 1 GPa, and aged them: it put a vacancy (neutral, and +2) or a proton at each O, or a hydride beside each metal atom, relaxed, undid that and relaxed again, and kept any form that was over 0.04 eV lower with no O–O or metal–metal bond. A wider search can still find lower ones. A sputtered or ALD film isn't made so, and its structure may differ.", "known_errors": "An initial-state shift can have the wrong sign beside a defect: in our first 450 or so defects, r²SCAN's hole added 0.4 to 1.0 eV at a hydroxyl, and took 0.3 to 1.0 eV from a metal with trapped electrons, 0.2 ± 0.1 from a hydride's metal and 0.1 ± 0.2 from an O beside a vacancy. Beside a charged defect that was alone, with no free carriers, the shifts would be roughly 0.2 eV higher for each positive charge and lower for each negative one, which can be 100% of them, and that isn't added. The few drawn atoms leave the zero of the shifts with a hole unsure by about 0.04 eV, or 8% of a shift of 0.5 eV. In five defects' cells, a cutoff of 600 eV or four k-points moved r²SCAN's shifts by at most 0.01 eV, or 2% of their mean size. Between gases, such shifts were within about 5% of those of PySCF with all electrons, though each metal had only two or three gases. No larger cell was tried, and no second code has repeated a film.", "lab_check": "Against hydroxyls' measured O 1s shifts in eight crystalline hydroxides and oxyhydroxides, r²SCAN's were 14% (0.16 eV) off on average, mostly too small, which passes our bar of 25%. LAK's and HSE06's were 12% off. In amorphous InGaZnO₄, ZnGa₂O₄ and ZnAl₂O₄, seven separations of O 1s from a metal's line, less the same in that metal's own oxide, were 92% (0.23 eV) off in r²SCAN, which misses that bar, though the sources themselves scatter by 0.1 to 0.3 eV. The shifts of metal–metal bonds in GaSe and InSe had the right sign and were 33% too small, but are too few for a test. No shift at a vacancy or a hydride was checked.", "series": "XPS shifts: oxygen vacancies in amorphous In–Ga oxide (In:Ga = 1:5)", "cell": {"name": "cell 6, site 127", "atoms_with_no_defect": "In12 Ga60 O108", "side_Å": 13.13, "film's_density_g/cm³": 5.5}, "charge": "0", "metals_about_the_vacant_site_in_the_perfect_film": "InGa2", "atoms_within_4_Å_of_the_defect_or_described_below,_by_their_numbers_in_this_cell,_xyz_in_Å": "the vacant site: 0.00 0.00 0.00; Ga 63: 0.06 0.60 -1.24; In 7: -0.34 1.54 1.21; O 104: 1.65 -0.06 -2.12; Ga 13: 0.62 -2.62 0.23; O 100: -0.98 -2.38 1.09; Ga 41: 2.60 -0.03 1.21; O 176: 2.11 -1.81 0.79; O 135: -1.25 0.25 -2.59; O 73: 1.50 0.66 2.45; O 143: 0.02 2.40 -1.75; O 114: 0.62 -2.67 -1.58; O 158: -1.44 0.30 2.82; O 144: 3.01 1.22 -0.07; O 165: -3.12 0.93 0.21; Ga 42: -1.26 -1.49 2.70; O 137: 1.13 3.29 0.52; Ga 68: 2.18 -2.00 -2.48; O 148: -2.02 3.22 1.01", "atoms": [{"line": "O 1s of atom 165", "is": "the most changed O within 4 Å", "neighbours_(and_how_many_O_each_metal_has)": "Ga at 1.78 Å (4 O), Ga at 1.79 Å (4 O)", "from_the_defect_Å": 3.26, "in_the_perfect_film": "Ga at 1.83 Å (4 O), Ga at 1.84 Å (4 O), In at 2.19 Å (6 O)", "moved_from_there_Å": 0.1, "initial-state_shift_in_r²SCAN_eV": -1.0, "of_which_the_change_from_the_perfect_film_eV": -0.97, "shift_with_the_hole_eV": {"r²SCAN": -0.98, "LAK": -0.99, "HSE06": -1.03}}, {"line": "In 3d of atom 7", "is": "a metal with a share of the trapped electrons", "neighbours": "O at 2.14, 2.31, 2.38, 2.38 and 2.39 Å; nearest metal Ga at 2.66 Å", "from_the_defect_Å": 1.99, "in_the_perfect_film": "O at 2.12, 2.14, 2.19, 2.21, 2.22 and 2.25 Å; nearest metal Ga at 2.95 Å", "moved_from_there_Å": 0.78, "s_electrons_gained_in_r²SCAN": 0.13, "initial-state_shift_in_r²SCAN_eV": 0.21, "of_which_the_change_from_the_perfect_film_eV": 0.39, "shift_with_the_hole_eV": {"r²SCAN": -0.32, "LAK": -0.31, "HSE06": -0.39}}, {"line": "Ga 2p of atom 63", "is": "a metal with a share of the trapped electrons", "neighbours": "O at 1.88, 1.91 and 1.93 Å; nearest metal In at 2.66 Å", "from_the_defect_Å": 1.38, "in_the_perfect_film": "O at 1.86, 1.86, 1.90, 1.91 and 2.14 Å; nearest metal Ga at 2.92 Å", "moved_from_there_Å": 0.53, "s_electrons_gained_in_r²SCAN": 0.12, "initial-state_shift_in_r²SCAN_eV": 0.06, "of_which_the_change_from_the_perfect_film_eV": 0.13, "shift_with_the_hole_eV": {"r²SCAN": -0.5, "LAK": -0.52, "HSE06": -0.53}}], "other_atoms_within_4_Å": {"columns": "the atom (and its neighbours), its distance from the defect in Å, its initial-state shift in r²SCAN, and the change in that from the perfect film, in eV", "rows": ["O 104 (Ga4) 2.68 0.15 0.12", "Ga 13 (4 O) 2.70 0.26 0.37", "O 100 (Ga3) 2.80 0.75 0.08", "Ga 41 (4 O) 2.86 0.04 0.25", "O 176 (Ga3) 2.89 0.61 0.57", "O 135 (InGa2) 2.89 -0.14 -0.13", "O 73 (In2Ga, was InGa2) 2.95 -0.06 0.41", "O 143 (InGa2) 2.97 -0.74 -0.46", "O 114 (Ga3) 3.16 0.49 0.52", "O 158 (InGa2) 3.18 0.40 0.04", "O 144 (Ga3) 3.25 0.27 0.00", "Ga 42 (4 O) 3.33 0.36 0.22", "O 137 (InGa2, was Ga2) 3.52 -0.84 0.65", "Ga 68 (5 O) 3.86 0.07 0.10", "O 148 (InGa2) 3.93 -0.30 -0.02"]}, "initial-state_shifts_in_r²SCAN_of_the_cell's_107_O": {"mean_change_from_the_perfect_film_of_the_12_within_4_Å_eV": 0.07, "greatest_eV": {"here": 0.93, "at_the_same_sites_in_the_perfect_film": 0.89}, "number_over_+0.8_eV": {"here": 3, "at_the_same_sites_in_the_perfect_film": 1}}, "mean_seconds_for_one_hole_on_16_vCPUs,_with_the_last_two_starting_from_r²SCAN's_orbitals": {"the start in PBEsol": 270, "r²SCAN": 377, "LAK": 482, "HSE06": 2530}, "run_times": ["r²SCAN ground state, with core levels and field gradients, in VASP, 2 runs (179 to 180 atoms): 589 to 748 s each on 16 vCPUs (Intel Xeon).", "single points with a core hole in r²SCAN, then LAK, then HSE06, in VASP, 3 runs (179 atoms): 2,967 to 4,109 s each on 16 vCPUs (AMD EPYC, Intel Xeon).", "LAK ground state, with core levels and field gradients, in VASP (179 atoms): 1,007 s on 16 vCPUs (AMD EPYC).", "HSE06 ground state, with core levels and field gradients, in VASP (179 atoms): 4,240 s on 16 vCPUs (AMD EPYC)."]}